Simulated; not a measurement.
{"formula": "TeSe3O", "space_group": "P1", "property": "point defect", "of": {"defect": "N on O's site", "site": ["O", "1a", 0.3326, 0.8015, 0.0154]}, "method": {"name": "HSE06 supercell at one k-point, with the atoms held where r²SCAN+rVV10 left them after a search in PBEsol, and corrected for its size", "program": "VASP 6.6.1, with our DFT code for the band gap and the permittivities, and pydefect 0.10.1 for the correction", "known_error": "Only two deep acceptors' levels were checked, which were 0.06 and 0.13 eV deeper than measured; it binds localised holes less deeply than our study in r²SCAN, by up to 2 eV in the widest gaps."}, "notes": ["Charges from +1 to −1 were calculated, in a supercell of 50 atoms whose images lie 11.1 Å apart. There, at one mean-value k-point, away from Γ, VASP relaxed eleven defect structures with PBEsol, and then, with r²SCAN+rVV10, the best at each charge that the defect held. A relaxation stops, often at its first step in the second functional, once it is predicted to gain under 4 meV more in the first or 8 meV in the second, and that gain is counted. One that runs out of steps may have up to 50 meV left. The size correction (after Kumagai and Oba) uses a static permittivity of 11 to 33 by axis. Of two sites it is on the one that is lowest at a charge of −1, by 0.20 eV in PBEsol. Its other charges were started only there, and on another site its levels may differ.", "Only the nearest neighbours are listed, so longer bonds may be left out.", "The remaining notes are on the crystal's structure and ground state.", "The gap in r²SCAN+rVV10 is typically 20 to 30% too narrow, by our tests.", "With spin–orbit coupling a gap in r²SCAN+rVV10 is usually too narrow, so it needn't be nearer the real one than the gap without."], "structure": {"cell": {"a": 4.292, "b": 6.213, "c": 9.954, "alpha": 101.27, "beta": 98.02, "gamma": 95.71}, "sites": [["Te", "1a", 0, 0, 0], ["Te", "1a", 0.3267, 0.5529, 0.8576], ["Se", "1a", 0.1193, 0.5622, 0.3597], ["Se", "1a", 0.2708, 0.9002, 0.7171], ["Se", "1a", 0.2645, 0.2219, 0.4055], ["Se", "1a", 0.4219, 0.3339, 0.0748], ["Se", "1a", 0.8498, 0.7148, 0.5411], ["Se", "1a", 0.8767, 0.9728, 0.251], ["O", "1a", 0.3326, 0.8015, 0.0154], ["O", "1a", 0.7718, 0.6078, 0.887]], "relaxed_in": "r²SCAN+rVV10", "starting_structure": "a calculated one from the Alexandria database"}, "values": {"host_band_gap_eV": 1.84, "stable_charges": [0, -1], "further_charges_may_be_stable": true, "transition_levels": [{"charges": "0/-1", "above_valence_band_eV": 0.26, "below_conduction_band_eV": 1.58}]}, "ground_state": {"method": "r²SCAN+rVV10", "program": "our DFT code", "energy_above_hull_meV_per_atom": 111, "magnetic_order": "none"}, "notes_on_the_results": {"notes": ["VASP then ran HSE06 on two of the defect's structures and on the perfect cell, with the atoms held. Those are the states that were stable in r²SCAN or might become so, and the hybrid hasn't tested any other charge. The valence-band top is the perfect cell's highest level, moved by r²SCAN's step from its k-point to the true top, and the gap of 1.8 eV is HSE06's by our DFT code. These values leave out spin–orbit coupling, which narrows the ground state's gap by 0.12 eV.", "As the Fermi level rises through the gap, the defect's charge goes from 0 to −1. (0/−1) lies 0.26 eV above the valence-band top and 1.58 eV below the conduction-band bottom. No positive state was found to be stable in the gap (but no starting structure put a second hole into the first one's distortion).", "Counting from the valence-band top, the study from r²SCAN+rVV10's energies, in the same gap, has (0/−1) at 0.27 eV. That study's energy at a charge of 0 isn't plain r²SCAN's, whose self-interaction tends to spread a carrier. The trapped hole's energy is taken from its orbital, as calculated in the same structure without that carrier.", "At a charge of −1, it has 2 Te at 1.98 Å, where O had 2 Te at 1.98 Å. At a charge of 0, with one unpaired electron and 70% of the atoms' spin on two Se, it has 2 Te at 1.97 Å, where O had 2 Te at 1.98 Å, and lies 0.4 Å off the site."]}, "run_times": {"this_property": ["Our DFT code, r²SCAN single point, 2 runs (10 atoms): 13 s (40 k-points) and 36 s (162 k-points) on 4 vCPUs (Intel Xeon 6975P-C).", "Our DFT code, r²SCAN single point with band energies, 2 runs (10 atoms, 40 k-points): 20 s (bands at 97 k-points) and 48 s (bands at 155 k-points) on 4 vCPUs.", "Our DFT code, r²SCAN single point with band energies (10 atoms, 40 k-points, bands at 45 k-points): 3 s on one H100 GPU.", "Our DFT code, r²SCAN single point with band energies (10 atoms, 84 k-points, bands at 4 k-points): 9 s on 16 vCPUs (AMD EPYC).", "Our DFT code, HSE06 single point with band energies (10 atoms, 84 k-points, bands at 9 k-points): 4.6 min on 32 vCPUs (AMD EPYC).", "Our DFT code, r²SCAN DFPT Γ-point phonons, permittivity and Born charges with their ground state (10 atoms, 80 k-points, further k-points of its own for the field's response): 97 s on 16 vCPUs (AMD EPYC).", "pydefect, finite-size charge corrections, 14 runs: 2 to 3 s each on 4 vCPUs, summing to 29 s.", "Its runs, timed or not, include those on the perfect crystal, and the semilocal search for the defect's structures."]}}